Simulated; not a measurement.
{"series": "The residual resistivity of amorphous Hf–Al", "what_changes": "the share of Al", "about": "These values are gathered from the members' own records, and the series may have further members that aren't given here. A pair of members is compared in the methods that have both. The methods disagree on it if two put it in opposite orders, each by more than any stated margin, and it's otherwise too close to tell if one is within that margin. Signs are counted likewise. A percentage is null where the mean size is within the margin. Agreement between methods doesn't show that they're right.", "quantities": [{"quantity": "the residual resistivity, in µΩ·cm", "methods_and_checks": ["The Kubo–Greenwood formula on plane-wave DFT in VASP, with our own extrapolation from an added scattering rate η to none, in three glasses of about 140 atoms that a learned potential quenched, with their atoms at rest after relaxations by a learned potential and then PBEsol. The cells' scatter leaves a value unsure by several per cent or more, in all the methods alike, so close members' order is unsure. We haven't tested the size of the glass's cell, or the speed of its quench. This method missed its lab check on glasses. r²SCAN (or PBEsol, for one with moments) was off by a factor of 1.5 on average, where our limit for passing is 1.35, against the measured resistivities of 14 amorphous alloys of transition metals with Si, Al or N. It was too low for 12 of them, and sevenfold too low for the richest in Si. It also put two of Ti with Si in the wrong order, among three pairs that differ only in composition. All were of two elements, only one had N, and none had Cu, Ru, Rh, Ir, B, C, O or two transition metals."], "members": [{"member": "50.0 at.% Al", "r²SCAN": 199.0, "PBEsol": 187.0, "LDA": 184.0}, {"member": "75.0 at.% Al", "r²SCAN": 138.0, "PBEsol": 134.0, "LDA": 135.0}], "agreement": {"margin": 10.0, "all methods": {"on_each_member's_sign": {"agree": 2, "disagree": 0}, "on_each_pair's_order": {"agree": 1, "disagree": 0}}, "PBEsol against r²SCAN": {"on_each_member's_sign": {"agree": 2, "disagree": 0}, "on_each_pair's_order": {"agree": 1, "disagree": 0}, "mean_difference": -8.0, "mean_absolute_difference_as_percent_of_the_mean_size": 4.7, "mean_absolute_difference_in_changes_between_members_as_percent_of_their_mean_size": 13.1}, "LDA against r²SCAN": {"on_each_member's_sign": {"agree": 2, "disagree": 0}, "on_each_pair's_order": {"agree": 1, "disagree": 0}, "mean_difference": -9.0, "mean_absolute_difference_as_percent_of_the_mean_size": 5.3, "mean_absolute_difference_in_changes_between_members_as_percent_of_their_mean_size": 19.7}}}]}